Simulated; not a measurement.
{"property": "capture of carriers at a defect's level", "host": "β-Si₃N₄", "formula": "Si3N4", "space_group": "P6_3/m", "defect": "C on a site of N next to C on a site of Si", "symbol": "C_N–C_Si", "level": "(-2/-3)", "lies_on": "site 2 of N's 2 kinds (3 Si at a mean 1.74 Å in the crystal)", "series": ["Capture at the levels of C_N–C_Si in β-Si₃N₄", "Capture at the (-2/-3) level of C_N in β-Si₃N₄, alone and with a neighbouring defect", "Capture at the (-2/-3) level of C_Si in β-Si₃N₄, alone and with a neighbouring defect"], "method": "Every value is calculated by DFT, and not measured, in our plane-wave PAW DFT code. Each is under its method's name: the screened hybrid HSE06; DD-r²SCAN, which is r²SCAN with a share of 1/ε∞ = 0.248 of unscreened exact exchange; the middle-range hybrid HISS; or plain r²SCAN, whose gap is too narrow. The cell has 168 sites, on r²SCAN's lattice, with one mean-value k-point and smooth cutoffs centred on 480 eV (HSE06 and HISS) and 510 eV (DD-r²SCAN and r²SCAN). Each charge's start came from a search of many sites, shapes and spins in r²SCAN and HSE06, on an earlier build. HSE06 relaxed those starts. To find two states that a downhill path joins, one charge's structure is then given the other charge and relaxed. Each method relaxed both states at those spins, and followed each along the line through the minima, with closed shells kept unpolarised. Lower electronic states were searched for at both minima's structures, and not at the other points. The points take a looser SCF tolerance than the default, which moved a test's energy by under 0.2 meV. Where the carrier leaves its orbital on the defect, the difference of the two curves is extended as a straight line. Levels have Kumagai and Oba's correction (Phys. Rev. B 89, 195205), and count from that method's own band edges. The ions beyond the cell are added, as a second vibration that a point charge displaces, to the relaxation energies, Huang–Rhys factors, light, barriers and cross-sections. Cross-sections follow Alkauskas, Yan and Van de Walle (Phys. Rev. B 90, 075202), on each method's anharmonic curves. All take HSE06's electron–phonon coupling with the bands within 26 meV of the edge, uncorrected for the cell's charge, and a point charge's Sommerfeld factor at HSE06's harmonic mean mass. That analysis is by our own code. There is no spin–orbit coupling, dispersion term, vibrational entropy or narrowing of the gap by vibrations.", "lab_check": {"result": "This kind missed most of the marks that were set before it was compared with measurements. Only its levels passed. The figures are HSE06's, mostly for Si, Ge and GaN, and no gate oxide or silicon nitride was checked.", "levels": "Passed in HSE06 and DD-r²SCAN, and missed in the other two. 55 of 57 were found, and missed by 0.13 eV on average (10% of the gap), and by up to 0.67. DD-r²SCAN's missed by 0.13, HISS's by 0.18 and r²SCAN's by 0.28. Differences within a host missed by 0.14 eV, which is 90% of their mean size, though those over 0.2 eV had the right sign in 93% of pairs. The only three in oxides (Ga₂O₃ and ZnO) were all about 0.4 eV too shallow (34 to 71% of their depth). HSE06's gaps of GaN and AlN are 8% too narrow, and the other hybrids' 5 to 16% too wide. Oxides' gaps may be further off.", "relaxation_energies": "Missed. 20 were too large by 0.17 eV on average (53% of the measured mean), as an offset and not a factor, and the other hybrids' were larger still. In GaN about 0.07 eV of that comes from how the measured ones are defined. Changes within a host were good to 28%, and those over 0.1 eV had the right sign in 96% of pairs. Ten phonon energies were 37% too low, largely as they leave out the ions beyond the cell.", "light": "Missed. All 16 energies were too low, by 0.45 eV on average (17%; DD-r²SCAN's missed by 12% and HISS's by 11%) and by up to 1.3 in ZnO, though changes over 0.2 eV within a host all had the right sign. Ten widths in GaN were within 11% on average, but their order was unreliable.", "cross_sections": "Missed badly. 30 of 44 got a value. The 16 that release under three times their relaxation energy were off by a median factor of 10, and by up to 10⁵. The other 14 were off by a median factor of about 6,000, and by up to 10¹⁰ or more, nearly all too low, as were all 7 at attractive centres.", "barriers": "Missed. The cross-sections' own had a value for only 11, which missed by 0.02 eV on average, or as much as their size. Of the 16 classical barriers on the curves, 8 were under 0.1 eV, and the rest were 0.12 to 2.3 eV. So a high barrier or a small cross-section here doesn't show that the real capture is slow."}, "known_error": "A random sample, of 69 levels of 25 defects, was repeated in HSE06 in a cell about twice as large, at one k-point. In gaps over 2 eV the levels moved by 0.3% of the gap on average, the relaxation energies by 1.5% of their mean and the barriers by 5% of theirs. In narrower gaps those were 1.3%, 7% and 27%, the last mostly in a few cases. Cross-sections typically moved under twofold, but at worst by over 10⁵ (in Ge). By the later, fuller set of those repeats, about one in nine distances between the minima, and one in seven Huang–Rhys factors, moved by 10% or more. Searching 26 crossings in all coordinates changed their barriers by about 20% of their mean, and lowered 5 by over 0.1 eV. In a small cell, VASP's HSE06 repeated 172 sums of the two relaxation energies to 0.3% of their mean in the wider gaps, and to 0.5% in the narrower. In one more it ended in another electronic state, and was 55% higher. A barrier that rests on an extended curve is rough. Searching 61 defects again, with three times the random moves, found a lower state at 7 of their 183 stable charges (4%).", "definitions": "Q is the mass-weighted distance along the straight line from the higher charge's minimum (x = 0) to the lower's (x = 1). A charge's relaxation energy is its energy at the other's structure above its own minimum. Its phonon energy is from the cell's curvature along Q about that minimum, and its Huang–Rhys factor counts the phonons in its relaxation. A barrier on the curves is the least classical energy at which the two states meet, with the carrier at its band's edge. Tunnelling or a crossing off the line can make a real activation energy far lower, and a repulsive centre's field adds to it. Marcus's is (released − λ)²/4λ, for the mean relaxation energy λ, where the two are within twofold. A capture is inverted if it releases more than the final charge's relaxation energy. Light's energies are vertical ones, between the level and that band's edge. They're given where they lie in the gap and both charges keep the carrier on the defect, and don't show that it glows. A width is at half height, for a Gaussian. It takes one vibration along the line for all those in the cell, and so is narrower than they would give wherever soft and stiff ones both take part. A cross-section is for direct capture by many phonons alone, into one final structure, and is the coefficient over √(3kT/m), with the density-of-states mass. It leaves out capture through excited or hydrogen-like states, other vibrations, Auger capture and light, so a real one can be far larger. The carrier is taken to be in its band, though many oxides trap holes by themselves. A host's atom between the sites, with an empty site beside it, has sometimes just swung aside by about 1 Å, with its bonds whole. A small v is a vacancy.", "notes_with_values_in_HSE06_unless_they_name_another_method": ["Some of these results are doubtful; see the notes after them."], "band_gap_eV": {"HSE06": 5.77, "DD-r²SCAN": 6.95, "HISS": 6.62, "r²SCAN": 4.99}, "level_above_valence_band_eV": {"HSE06": 4.57, "DD-r²SCAN": 5.21, "HISS": 5.24, "r²SCAN": 3.94}, "distance_between_the_minima_u½Å": {"HSE06": 5.72, "DD-r²SCAN": 5.81, "HISS": 5.89, "r²SCAN": 5.65}, "longest_move_of_an_atom_Å": {"HSE06": 0.83, "DD-r²SCAN": 0.82, "HISS": 0.82, "r²SCAN": 0.82}, "part_of_each_relaxation_energy_from_ions_beyond_the_cell_eV": 0.21, "states": [{"charge": -2, "net_spin_μB": 1, "structure_in_HSE06": "One C lies on a 3-fold site of N, with 1 C at 1.46 Å and 2 Si at 1.78 to 1.79 Å. One C lies 0.54 Å from a 4-fold site of Si, with 2 N at 1.45 to 1.48 Å and 1 C at 1.46 Å. Those two atoms are 1.46 Å apart.", "relaxation_energy_eV": {"HSE06": 2.83, "DD-r²SCAN": 3.01, "HISS": 3.25, "r²SCAN": 2.57}, "phonon_energy_meV": {"HSE06": 60, "DD-r²SCAN": 60, "HISS": 63, "r²SCAN": 58}, "Huang_Rhys_factor": {"HSE06": 45.0, "DD-r²SCAN": 48.0, "HISS": 50.0, "r²SCAN": 42.0}}, {"charge": -3, "net_spin_μB": 0, "structure_in_HSE06": "One C lies on a 3-fold site of N, with 1 C at 1.37 Å and 2 Si at 1.81 to 1.83 Å. One C lies between the sites, with 1 C at 1.37 Å, 1 N at 1.45 Å and 1 Si at 1.98 Å. A 4-fold site of Si is empty, 1.61 Å from the C and 1.03 Å from the C. Those two atoms are 1.37 Å apart. Of the host's other atoms, these have drawn together: Si–N from 3.11 to 1.94 Å.", "relaxation_energy_eV": {"HSE06": 1.85, "DD-r²SCAN": 2.09, "HISS": 2.03, "r²SCAN": 1.9}, "phonon_energy_meV": {"HSE06": 54, "DD-r²SCAN": 56, "HISS": 57, "r²SCAN": 53}, "Huang_Rhys_factor": {"HSE06": 32.0, "DD-r²SCAN": 35.0, "HISS": 33.0, "r²SCAN": 34.0}}], "electron_capture": {"reaction": "C_N–C_Si(-2) + e⁻ → C_N–C_Si(-3)", "centre": "repulsive", "energy_released_eV": {"HSE06": 1.19, "DD-r²SCAN": 1.74, "HISS": 1.39, "r²SCAN": 1.05}, "barrier_rests_on_an_extended_curve_in": "HSE06, DD-r²SCAN, HISS and r²SCAN", "barrier_on_the_curves_eV": {"DD-r²SCAN": "0.2 to 0.4, by where the extension begins", "HISS": "0.4 to 0.6, by where the extension begins"}, "Marcus's_barrier_eV": {"HSE06": 0.14, "DD-r²SCAN": 0.06, "HISS": 0.15, "r²SCAN": 0.16}, "absorbed_light_that_frees_the_carrier_eV": {"HSE06": 4.02, "DD-r²SCAN": 4.75, "HISS": 4.64, "r²SCAN": 3.62}, "doubts_on_the_cross_section": "A point charge overstates the repulsion of so heavy or weakly screened a carrier.", "direct_multiphonon_cross_section_at_300_K_cm²": {"HSE06": "under 1e-24", "r²SCAN": "under 1e-24"}, "in_HSE06": {"coupling_eV_per_u½Å": 0.0047, "coupling_taken_at": "C_N–C_Si(-3)", "Sommerfeld_factor_at_300_K": 1.1e-05}}, "hole_capture": {"reaction": "C_N–C_Si(-3) + h⁺ → C_N–C_Si(-2)", "centre": "attractive", "energy_released_eV": {"HSE06": 4.57, "DD-r²SCAN": 5.21, "HISS": 5.24, "r²SCAN": 3.94}, "barrier_rests_on_an_extended_curve_in": "HSE06, HISS and r²SCAN", "barrier_on_the_curves_eV": {"DD-r²SCAN": "not found, as too few points count", "HISS": "1.3 to 2.0, by where the extension begins"}, "Marcus's_barrier_eV": {"HSE06": 0.53, "DD-r²SCAN": 0.69, "HISS": 0.64, "r²SCAN": 0.33}, "emitted_light_eV": {"HSE06": 1.75, "DD-r²SCAN": 2.2, "HISS": 1.98, "r²SCAN": 1.37}, "its_width_at_0_K_eV": {"HSE06": 0.5, "DD-r²SCAN": 0.51, "HISS": 0.52, "r²SCAN": 0.47}, "doubts_on_the_cross_section": "In r²SCAN the curves cross close to the minimum at which the coupling was taken, where a coupling that is linear in the move vanishes, so the cross-section may be off tenfold or more, mostly by being too small. With the coupling at C_N–C_Si(-2) instead, HSE06 gives 9.5e-21 cm², though that coupling may be another orbital's. An attractive centre often captures much faster through its hydrogen-like states.", "direct_multiphonon_cross_section_at_300_K_cm²": {"HSE06": 3.1e-23, "r²SCAN": 3.1e-21}, "in_HSE06": {"coupling_eV_per_u½Å": 0.006, "coupling_taken_at": "C_N–C_Si(-3)", "Sommerfeld_factor_at_300_K": 62.0, "coefficient_at_300_K_cm³_per_s": 3.6e-16, "cross_section_cm²": {"150 K": 3.6e-23, "450 K": 4.9e-23}, "its_activation_energy_near_300_K_eV": 0.01}}, "agreement_between_methods": {"the_level_lies": {"in the gap's upper half": "HSE06, DD-r²SCAN, HISS and r²SCAN"}, "the_lower_barrier_on_the_curves_is": {"the electron's": "HSE06 and r²SCAN"}, "the_electron's_capture_is": {"not inverted": "HSE06, DD-r²SCAN, HISS and r²SCAN"}, "the_hole's_capture_is": {"inverted": "HSE06, DD-r²SCAN, HISS and r²SCAN"}, "range_of_λ_among_the_hybrids_as_percent_of_its_mean": 12}, "atoms_in_HSE06": {"orbital_that_takes_the_carrier": "By Löwdin's projections at x = 0.43 and one k-point, which can make like atoms differ, it has 45% on C2 (mostly p), 10% on N2 (mostly p), 7% on Si3 (mostly p), 6% on N1 (mostly p), 5% on Si2 (mostly p) and 5% on C1 (mostly p), and 2% on the half of the atoms that is furthest from the defect.", "bonds_and_near_distances_that_change_most_Å_from_-2_to_-3": ["Si5–N2 3.083 → 1.938", "N2–C2 1.478 → 2.473", "Si3–C2 2.472 → 1.980", "N4–Si5 1.739 → 2.068", "Si3–N3 1.757 → 2.064", "Si4–N2 1.752 → 1.664"], "columns": "atom | place at x = 0, in Å from the defect's middle | move to x = 1, in Å | moments at x = 0 and 1, in μB | Bader charges likewise", "nearest_atoms": ["C1 | 0.01 0.71 -0.18 | -0.05 0.06 -0.01 | 0.07 0.00 | -1.94 -1.69", "C2 | -0.01 -0.71 0.18 | -0.40 0.29 0.21 | 0.47 0.00 | 0.66 -0.13", "N1 | -1.22 -1.45 -0.14 | -0.12 0.09 -0.07 | 0.06 0.00 | -1.97 -1.97", "N2 | 0.94 -1.27 1.16 | 0.18 -0.75 0.32 | 0.05 0.00 | -1.99 -2.31", "Si1 | 0.05 1.82 1.20 | 0.04 0.05 0.03 | 0.03 0.00 | 3.09 3.11", "Si2 | 0.07 1.70 -1.67 | -0.04 0.06 -0.06 | 0.04 0.00 | 3.08 3.11", "Si3 | 0.22 -0.79 2.64 | -0.08 -0.05 -0.40 | 0.05 0.00 | 3.17 3.14", "Si4 | 2.57 -1.91 1.10 | 0.19 -0.16 0.10 | 0.02 0.00 | 3.17 3.17", "Si5 | 0.88 -4.36 1.19 | 0.06 0.42 0.06 | 0.00 0.00 | 3.19 3.17", "N3 | 1.07 -1.27 4.10 | -0.02 0.03 -0.05 | 0.01 0.00 | -2.40 -2.34", "N4 | 1.09 -6.08 1.19 | 0.01 0.09 0.01 | 0.00 0.00 | -2.40 -2.33"]}, "curves_in_HSE06": {"columns": "x | Q in u½Å | the cell's energy in eV above its own minimum, of C_N–C_Si(-2) | of C_N–C_Si(-3). Brackets mark a point that the curve leaves out, as one charge's electrons are changing their state there or before it, and a dash one that wasn't obtained.", "points": ["-0.36 | -2.07 | 2.614 | (4.559)", "-0.27 | -1.57 | 1.420 | (3.361)", "-0.19 | -1.08 | 0.621 | (2.517)", "-0.12 | -0.66 | 0.219 | (2.042)", "0.00 | 0.00 | 0.000 | (1.644)", "0.14 | 0.82 | 0.239 | (1.571)", "0.29 | 1.63 | 0.740 | 1.666", "0.43 | 2.45 | 1.212 | 1.586", "0.57 | 3.27 | 1.548 | 1.183", "0.71 | 4.09 | 1.834 | 0.638", "0.86 | 4.90 | 2.164 | 0.188", "1.00 | 5.72 | 2.621 | 0.000", "1.13 | 6.46 | 3.240 | 0.207", "1.21 | 6.94 | (3.813) | 0.637", "1.30 | 7.46 | – | 1.448", "1.39 | 7.93 | – | 2.658"]}, "host_crystal": {"primitive_cell_Å": ["0.0000 0.0000 -2.9061", "3.8027 -6.5865 0.0000", "-7.6055 0.0000 0.0000"], "supercell_matrix": [[0, 2, 1], [0, 1, -1], [-4, -1, 0]], "nearest_image_Å": 13.2, "means_over_directions_in_r²SCAN": {"optical_permittivity": 4.02, "static_permittivity": 7.75, "mean_longitudinal_optical_phonon_meV": 130}, "masses_of_one_band_and_valley_in_HSE06": {"electron": {"density_of_states": 0.71, "harmonic_mean": 0.47}, "hole": {"density_of_states": 1.0, "harmonic_mean": 0.96}}}, "notes_on_the_results": {"notes_with_values_in_HSE06_unless_they_name_another_method": ["C_N–C_Si(-2) is never the lowest charge (a negative U), by at least 0.12 eV: -1 and -3 are equal at 4.70 eV from the valence band's edge.", "In C_N–C_Si(-3), C has left its site.", "In HSE06, DD-r²SCAN, HISS and r²SCAN the curves leave out one or more points at or between the minima, from where the energy or slope breaks from their trend, so barriers beyond that are less sure.", "In HSE06, DD-r²SCAN, HISS and r²SCAN an atom moves by over 0.6 Å, so one straight vibration describes the change only roughly."]}, "run_times": ["HSE06 relaxation and search for lower electronic states in our DFT code, 3 runs (168 atoms): 18 to 34 s each on one H100.", "HSE06 in our DFT code: both charges' relaxations, the points of both curves, and the searches for lower electronic states (168 atoms): 137 s on one H100.", "HSE06 relaxation of the perfect supercell, and band edges in the primitive cell, in our DFT code (168 atoms): 27 s on one H200.", "HSE06 electron–phonon couplings with the band edges in our DFT code (168 atoms): 103 s on one H100.", "DD-r²SCAN in our DFT code: both charges' relaxations, the points of both curves, and the searches for lower electronic states (168 atoms): 168 s on one H100.", "DD-r²SCAN relaxation of the perfect supercell, and band edges in the primitive cell, in our DFT code (168 atoms): 17 s on one H200.", "HISS in our DFT code: both charges' relaxations, the points of both curves, and the searches for lower electronic states (168 atoms): 181 s on one H100.", "HISS relaxation of the perfect supercell, and band edges in the primitive cell, in our DFT code (168 atoms): 37 s on one H200.", "r²SCAN in our DFT code: both charges' relaxations, the points of both curves, and the searches for lower electronic states (168 atoms): 674 s on 32 vCPUs (AMD EPYC 9755).", "r²SCAN relaxation of the perfect supercell, and band edges in the primitive cell, in our DFT code (168 atoms): 12 s on 32 vCPUs (AMD EPYC)."]}